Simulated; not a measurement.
{"step": "CH2CH* → CH2C* + H*", "face": "tetragonal MoSi₂(112)", "about": "Part of a network of reactions for the thermal atomic layer deposition of MoSi2 on itself. The slab was cut from the crystal at rev-vdW-DF2's lattice (a = 3.215, c = 7.867 Å), and is 8.3 Å thick, with its lowest 57% of atoms held and Si outermost. In rev-vdW-DF2 it had the lowest surface energy of 19 endings of 9 low-index faces that aren't polar, each in its smallest cell, at chemical potentials midway between those of the film's equilibria with its two neighbouring solids. In rev-vdW-DF2's tests of this slab with Cl, CO and an adatom, a finer k-mesh than the energies' moved an energy of adsorption by up to 0.02 eV (1.8%), a wider cell (where the site was the same) by 0.03 eV (2.3%), and more held layers by 0.09 eV (7.4%), where the percentages are of those energies' mean size. Its outer atoms shift off their symmetric places, in patterns that lie within 0.02 eV a cell of one another. The film is taken to be this form of the crystal, though it may grow in another, or be amorphous.", "method": "Plane-wave PAW DFT in our DFT code. rev-vdW-DF2 made the structures and vibrations, from starts that learned potentials proposed, and r²SCAN+rVV10, optB88-vdW and RPBE are single points on those structures. optB88-vdW is close kin to rev-vdW-DF2, so their agreement shows little, and RPBE has no dispersion, so it binds large fragments too weakly. A star marks what is adsorbed. Each fragment is alone in its cell on a clean face, where a film that grows is crowded and rough. Energies are electronic, with no zero-point energy unless they say so. The slab is Mo24Si60, with its lowest 48 atoms held, in a cell of 1.24 nm² by 25 Å, with a dipole correction. Its k-mesh is 2×2 shifted for structures and 3×3 for energies, which are extrapolated from a Gaussian smearing of 0.2 eV. Each energy had a search for lower electronic states. rev-vdW-DF2's also tested for a magnet, and the other methods have spin only where it found one. Wavenumbers are with the slab held still, so by the reduced mass the stretch of a bond to one of its atoms is too low, by up to about half where that atom is much the lighter. Reactants and products are each at their lowest found, and apart, from runs that aren't among those timed here. Atoms count as bonded within 1.22 times the sum of their covalent radii plus 0.1 Å, and hollows of different stacking aren't told apart.", "search": "The learned potential PET-MAD began 18 scans and 40 guesses with the bonds half made, and refined the lowest, which it also tried at 24 other places. Another learned potential climbed from 32 copies of the lowest tops. DFT tried 2 of the lowest paths, and a lower one may exist. Moves between sites and conformers are taken to be faster than the step. One calculator jumped between all these structures, which is the likely cause of any warning on its trajectory's energy.", "known_errors": ["Against 15 barriers of small molecules on Ru, Rh, Ir and NiAl, derived from measurements (three are those of functionals that match molecular beams, one of them RPBE), the mean absolute error was 0.41 eV (46% of the mean size) in rev-vdW-DF2, 0.50 (55%) in r²SCAN+rVV10, 0.35 (39%) in optB88-vdW and 0.16 (18%) in RPBE. On average rev-vdW-DF2 put the 7 from the gas 0.56 eV (77%) too low, the 5 splittings on the surface 0.29 eV (31%) too low and the 3 recombinations 0.28 eV (22%) too high. In rev-vdW-DF2, 29 differences between them of over 0.2 eV (0.87 on average) were 58% off, and 86% had the right sign. So rev-vdW-DF2 missed our pass mark (0.2 eV and 25%, with differences under 50% off and 85% right in sign). RPBE met it. Trends between faces are barely tested. No measured case had a halogen, a precursor or a large ligand, or was on Mo or a silicide.", "A random 162 steps were searched again on PET-MAD alone, about three times as hard and from another seed. In rev-vdW-DF2 its top was over 0.1 eV lower (about 14% of a typical barrier) in 24, and that much higher in 11. Only 10 of the lower ones were converged saddles that lead to the products, and those were at most 0.5 eV lower.", "As a test of the program alone, VASP made r²SCAN+rVV10 single points on the same structures for 1099 steps of smaller fragments without spin. Its barriers differed from our DFT code's by a mean 0.004 eV (0.6% of their mean size), and by at most 0.03."], "outcome": "The top is a saddle that was converged on DFT's forces, with a negative curvature along its mode. DFT relaxations from its two sides gave the structures before and after it. Those could stop at 0.05 eV/Å, so either may be a shelf and no true minimum.", "top_above_the_reactants_eV": {"rev-vdW-DF2": 1.01, "r²SCAN+rVV10": 1.08, "optB88-vdW": 1.14, "RPBE": 1.3, "range": "0.29 eV, 26% of their mean size (0.13 eV without RPBE)"}, "reaction_energy_eV": {"rev-vdW-DF2": -0.24, "r²SCAN+rVV10": -0.3, "optB88-vdW": -0.18, "RPBE": 0.1, "range": "0.40 eV, 195% of their mean size (0.12 eV without RPBE)", "signs": "differ, but only by RPBE's"}, "rates": {"about": "By transition-state theory, at kT/h over the highest in free energy of the top and the two sides, with no tunnelling, diffusion or count of equivalent paths. Where two fragments meet, a constant is per site, and is to be multiplied by both coverages. The adsorbate's atoms vibrate harmonically on a rigid slab, with imaginary modes and those under 50 cm⁻¹ raised to that, which understates the entropy of what is loosely bound.", "°C": [200, 300, 400], "forward": {"rev-vdW-DF2_zero_point_change_to_the_top_eV": -0.15, "rev-vdW-DF2_prefactor_over_the_top_at_300_°C_per_s": "4.4e+11", "log10_rate_constant_per_s": {"rev-vdW-DF2": [2.5, 4.1, 5.2], "r²SCAN+rVV10": [1.8, 3.5, 4.7], "optB88-vdW": [1.1, 3.0, 4.3], "RPBE": [-0.6, 1.5, 3.1], "range": [3.1, 2.6, 2.1], "range_without_RPBE": [1.4, 1.1, 0.9]}}, "backward": {"rev-vdW-DF2_zero_point_change_to_the_top_eV": -0.08, "rev-vdW-DF2_prefactor_over_the_top_at_300_°C_per_s": "7.9e+12", "log10_rate_constant_per_s": {"rev-vdW-DF2": [0.3, 2.5, 4.1], "r²SCAN+rVV10": [-1.1, 1.4, 3.2], "optB88-vdW": [-0.4, 2.0, 3.6], "RPBE": [0.8, 3.0, 4.5], "range": [1.9, 1.6, 1.3], "range_without_RPBE": [1.4, 1.1, 0.9]}}}, "in_rev-vdW-DF2": {"apart": {"CH2CH*": "C to 1 Si", "CH2C*": "C to 1 Mo and 2 Si; C to 1 Mo", "H*": "H to 1 Si"}, "along_the_path": {"before": {"eV_against_the_top_on_the_structures_mesh": -0.9, "parting_C1–H2_Å": 1.1, "bonded": "C to 1 Mo and 1 Si; C to 1 Si"}, "top": {"eV_against_the_top_on_the_structures_mesh": 0.0, "parting_C1–H2_Å": 1.69, "bonded": "C to 1 Mo and 2 Si; H to 1 Mo and 1 Si; C to 1 Si"}, "after": {"eV_against_the_top_on_the_structures_mesh": -0.13, "parting_C1–H2_Å": 2.27, "bonded": "C to 1 Mo and 2 Si; H to 1 Mo and 1 Si; C to 1 Si"}}, "at_the_top": {"bonds_to_the_slab_Å": {"C1–Si(s)": [1.82, 2.1], "C1–Mo(s)": [2.14], "H2–Mo(s)": [1.84], "H2–Si(s)": [1.85], "C3–Si(s)": [1.97]}, "own_bonds_Å": {"C1–C3": 1.46, "C3–H4": 1.1, "C3–H5": 1.1}, "bader_charge_e": -1.82, "bader_charges_e": {"C1": -1.26, "H2": -0.16, "C3": -0.48, "H4": 0.05, "H5": 0.04}, "work_function_eV": {"clean": 4.58, "with_it": 4.34}, "d_band_centre_of_the_bonded_atoms_when_clean_eV": -0.28, "largest_move_of_a_slab_atom_Å": 0.67, "wavenumbers_cm-1": "863i 213 311 440 454 535 617 710 908 1024 1166 1395 1466 2963 3046", "structure_Å": "C1 0.00 0.00 0.55; H2 -1.58 -0.59 0.59; C3 0.07 0.84 1.74; H4 -0.86 0.98 2.32; H5 0.97 0.79 2.37; Mo(s) -1.35 0.07 -1.11; Si(s) 1.26 -0.88 -0.43; Si(s) 0.09 2.07 0.21; Si(s) -3.19 -1.37 0.09"}}, "doubts": ["Some of these results are doubtful; see the notes after them."], "notes_on_the_results": {"doubts": ["CH2C* moves distant atoms of the slab by up to 0.45 Å, so its energy may include a change of the face itself.", "The top moves distant atoms of the slab by up to 0.43 Å, so its energy may include a change of the face itself."]}, "run_times": ["a search for a fragment's poses with the learned potential PET-MAD (89 atoms): 247 s on 16 vCPUs (AMD EPYC).", "a search for a step's saddles with the learned potential PET-MAD (89 atoms): 1,304 s on 16 vCPUs (AMD EPYC).", "rev-vdW-DF2 search for a saddle and its ends in our DFT code, with the learned potential PET-MAD choosing the steps (89 atoms): 706 s on 16 vCPUs (AMD EPYC).", "rev-vdW-DF2 relaxation of a slab in our DFT code (84 atoms): 23 s on 16 vCPUs (AMD EPYC).", "rev-vdW-DF2 single point on a slab in our DFT code, with a search for lower electronic states, 3 runs (84 to 89 atoms): 16 to 308 s each on 16 vCPUs (AMD EPYC).", "r²SCAN+rVV10 single point on a slab in our DFT code, with a search for lower electronic states, 2 runs (84 to 89 atoms): 92 to 194 s each on 16 vCPUs (AMD EPYC).", "optB88-vdW single point on a slab in our DFT code, with a search for lower electronic states, 2 runs (84 to 89 atoms): 29 to 47 s each on 16 vCPUs (AMD EPYC).", "RPBE single point on a slab in our DFT code, with a search for lower electronic states, 2 runs (84 to 89 atoms): 40 to 41 s each on 16 vCPUs (AMD EPYC).", "searches for saddles and their ends with a learned potential, and not DFT (89 atoms): 22 s on one shared H100.", "rev-vdW-DF2 force constants of an adsorbate by finite differences in our DFT code (89 atoms): 456 s on 16 vCPUs (AMD EPYC)."]}